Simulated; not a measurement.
{"formula": "UNi2As2", "space_group": "P4/nmm", "property": "a calculation that gave no result", "of": {"calculation": "a vacancy", "settings": {"element": "As"}}, "method": {"name": "a vacancy, for the crystal as relaxed in r²SCAN", "program": "dft"}, "notes": ["The remaining notes are on the crystal's structure and ground state.", "A real form can lie above another if it is made at high pressure or temperature. DFT can also misrank two forms, as r²SCAN puts rutile above anatase, and hcp Co above bcc.", "A partly filled 5f shell has several states in r²SCAN, and a calculation can end in one that is up to 0.1 eV per atom above the lowest, with another gap and another ranking of the magnetic orders. In our tests, r²SCAN's volumes for metals with moments on uranium ran from 4% too small to 7% too large.", "DFT can miss strong correlation in the 5f bands of uranium, so the real states at the Fermi level may be quite different.", "r²SCAN can give a metal moments that are too large, or that the real one lacks, and can choose the wrong order."], "caution": "The crystal's structure or ground state is in some doubt; see the notes after the results.", "structure": {"origin_choice": 2, "cell": {"a": 4.195, "c": 9.189}, "sites": [["U", "2c", 0.25, 0.25, 0.2471], ["Ni", "2a", 0.75, 0.25, 0], ["Ni", "2c", 0.25, 0.25, 0.6167], ["As", "2b", 0.75, 0.25, 0.5], ["As", "2c", 0.25, 0.25, 0.8701]], "relaxed_in": "r²SCAN", "starting_structure": "a calculated one from the Materials Project"}, "ground_state": {"method": "r²SCAN", "program": "dft", "energy_above_hull_meV_per_atom": 24, "magnetic_order": "antiferromagnetic", "kind_of_order_is_decided_in_this_method": false}, "notes_on_the_results": {"notes": ["The calculation didn't finish.", "The remaining notes are on the crystal's structure and ground state.", "The crystal lies 24 meV per atom above another structure of this formula, one built by analogy with a form of ThNi₂P₂, in space group Pnma.", "The ground state's moments on uranium are the spins alone, without the orbital moments that spin–orbit coupling brings. The real moments on uranium, and their order, may be quite different, and in many such metals they vanish.", "The magnetic order is undecided, since the lowest states are too close to rank with confidence.", "In its magnetic order, a distortion strains the crystal by up to 0.6%, which is averaged out in the structure that is given.", "Spin–orbit coupling takes the ground state's density of states at the Fermi level from 0.52 to 0.64 per eV per atom."]}, "run_times": {"this_calculation": ["The learned potential PET-OMat, relaxations of a supercell with a vacancy (79 atoms, 2 defect positions): 62 s on 16 vCPUs (AMD EPYC).", "r²SCAN relaxation in a fixed cell, with its SCF unconverged, 2 runs (79 atoms, 16 k-points, spin-polarised): 37 min to 2.1 h each on 16 vCPUs (AMD EPYC).", "r²SCAN relaxation in a fixed cell, out of memory (79 atoms, 16 k-points, spin-polarised): 6 s on 32 vCPUs (Intel Xeon).", "r²SCAN single point (20 atoms, 500 k-points, spin-polarised): 3.5 min on 16 vCPUs (AMD EPYC).", "r²SCAN single point (20 atoms, 64 k-points, spin-polarised): 2.4 min on 4 vCPUs (AMD EPYC).", "Together these used 44 vCPU-hours."]}}